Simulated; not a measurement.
{"formula": "LaNiAuSi2", "space_group": "I-4m2", "property": "relaxed structure and formation energy", "method": {"name": "r²SCAN", "program": "our DFT code", "known_error": "On alloys and other crystals with few anions or none in our tests, it missed measured formation enthalpies by 0.05 eV per atom and volumes by 1.5% on average. Its competing phases and elements may have used any of our builds. Put on one zero, their energies agreed within 0.13 meV per atom in nine of ten, but about one magnetic run in fifty ended in another state."}, "notes": ["A learned potential took the relaxation's first steps, and DFT finished it. No distortion of lower symmetry was looked for, except any that an order of spins or orbitals brings, so the crystal may be unstable against one.", "The values with spin–orbit coupling rest on a further run, with no atom moved. All the others leave it out. In our tests on six compounds, our DFT code and VASP differed by 0.01 eV per atom on average in the coupling's effect on the formation energy.", "The hull is built from a list of measured and predicted phases of these elements, in the same method. Most of those were relaxed by a learned potential and then loosely by DFT, which in a few left the potential's cell as it was.", "In our tests the cohesive energies of 22 transition metals missed by 0.4 eV per atom on average, and a compound carries its elements' errors in proportion.", "The states at the Fermi level are averaged over about 0.1 eV.", "The formation energy is relative to double hcp La, ferromagnetic fcc Ni, fcc Au and diamond Si.", "Our list of phases has no other structure of this formula, so none was compared."], "values": {"formation_energy_eV_per_atom": -0.698, "energy_above_hull_meV_per_atom": 63, "cohesive_energy_eV_per_atom": 4.97, "band_gap_eV": 0.0, "states_at_fermi_level_per_eV_per_atom": 0.43, "unenhanced_sommerfeld_coefficient_mJ_per_K2_per_mol_of_atoms": 1.01, "density_g_per_cm3": 8.36, "volume_Å3_per_atom": 17.9, "magnetic_order": "none", "formation_energy_with_spin_orbit_eV_per_atom": -0.716, "band_gap_with_spin_orbit_eV": 0.0, "states_at_fermi_level_with_spin_orbit_per_eV_per_atom": 0.43, "dimensions_of_bonding": 3, "is_polar": false, "nearest_neighbours_Å": {"Si–Si": 2.43, "Au–Si": 2.48, "Ni–Si": 2.48, "La–Si": 3.23}, "neighbours": {"La": "8 Si at 3.23 Å, 4 Ni at 3.28 Å and 4 Au at 3.28 Å [2 more Si at 3.79 Å]", "Ni": "4 Si at 2.48 Å, 4 Au at 2.99 Å and 4 La at 3.28 Å", "Au": "4 Si at 2.48 Å, 4 Ni at 2.99 Å and 4 La at 3.28 Å", "Si": "1 Si at 2.43 Å, 2 Ni at 2.48 Å, 2 Au at 2.48 Å and 4 La at 3.23 Å [1 more La at 3.79 Å]"}, "lowest_mixture_of_other_formulas": [{"formula": "La3Au4Si4", "space_group": "Immm", "share_of_atoms": 0.55, "formation_energy_eV_per_atom": -0.846, "structure_is_from": "OQMD"}, {"formula": "La2Ni3Si5", "space_group": "Ibam", "share_of_atoms": 0.167, "formation_energy_eV_per_atom": -0.765, "structure_is_by_analogy": true}, {"formula": "LaNi5Si3", "space_group": "Cmcm", "share_of_atoms": 0.15, "formation_energy_eV_per_atom": -0.698, "structure_is_from": "Alexandria"}, {"formula": "NiSi", "space_group": "Pnma", "share_of_atoms": 0.133, "formation_energy_eV_per_atom": -0.475, "structure_is_from": "the Materials Project"}], "energy_above_that_mixture_meV_per_atom": 63}, "structure": {"cell": {"a": 4.228, "c": 10.012}, "sites": [["La", "2a", 0, 0, 0], ["Ni", "2c", 0, 0.5, 0.25], ["Au", "2d", 0, 0.5, 0.75], ["Si", "4e", 0, 0, 0.3787]], "relaxed_in": "r²SCAN", "before_relaxation": {"source": "a calculated one from the Open Quantum Materials Database", "space_group": "I-4m2", "cell": {"a": 4.227, "c": 10.099}, "sites": [["La", "2a", 0, 0, 0], ["Ni", "2c", 0, 0.5, 0.25], ["Au", "2d", 0, 0.5, 0.75], ["Si", "4e", 0, 0, 0.3807]]}}, "notes_on_the_results": {"notes": ["No lower state came from starting with parallel or opposed spins."]}, "run_times": {"relaxation_and_ground_state": ["The learned potential PET-OMat, first guess at the structure, which DFT may not use (5 atoms): 11 s on 4 vCPUs (AMD EPYC).", "Our DFT code, r²SCAN single point, 11 runs: from 6 s (5 atoms, 400 k-points, light settings) to 38 s (10 atoms, 216 k-points, spin-polarised, light settings) on 4 vCPUs (AMD EPYC), summing to 2.6 min.", "Our DFT code, r²SCAN single point (10 atoms, 256 k-points, spin-polarised, light settings): 13 s on 16 vCPUs (AMD EPYC).", "Our DFT code, r²SCAN relaxation, 2 runs (5 atoms, 4 steps): 16 s (512 k-points) and 19 s (972 k-points) on 4 vCPUs (AMD EPYC).", "Our DFT code, r²SCAN single point with band energies (5 atoms, 512 k-points, bands at 210 k-points): 18 s on 4 vCPUs (AMD EPYC).", "Our DFT code, r²SCAN single point with density of states (5 atoms, 243 k-points, 1,944-point k-mesh for the density of states): 14 s on 4 vCPUs (AMD EPYC).", "Our DFT code, r²SCAN+SOC single point with density of states (5 atoms, 243 k-points, 1,944-point k-mesh for the density of states): 13 s on 16 vCPUs (AMD EPYC).", "Together these used 23 vCPU-minutes."]}}